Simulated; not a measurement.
{"formula": "LaSnBi", "space_group": "Cmcm", "property": "relaxed structure and formation energy", "method": {"name": "r²SCAN+rVV10", "program": "dft", "known_error": "On compounds with a large volume per atom in our tests, it missed measured formation enthalpies by 0.06 eV per atom and volumes by 1.7% on average. Its competing phases and elements may have used any of our builds. Put on one zero, their energies agreed within 0.13 meV per atom in nine of ten, but about one magnetic run in fifty ended in another state."}, "notes": ["A learned potential took the relaxation's first steps, and DFT finished it. No distortion of lower symmetry was looked for, except any that an order of spins or orbitals brings, so the crystal may be unstable against one.", "The values with spin–orbit coupling rest on a further run, with no atom moved. All the others leave it out.", "The hull is built from a list of measured and predicted phases of these elements, in the same method. Most of those were relaxed by a learned potential and then loosely by DFT, which in a few left the potential's cell as it was.", "Without spin–orbit coupling, which lowers free atoms of Tl, Pb, Bi and Po, the cohesive energy is too high.", "The states at the Fermi level are averaged over about 0.1 eV.", "The formation energy is relative to double hcp La, grey Sn and rhombohedral Bi.", "Our list of phases has no other structure of this formula, so none was compared."], "structure": {"cell": {"a": 4.646, "b": 17.955, "c": 4.469}, "sites": [["La", "4c", 0, 0.1041, 0.25], ["Sn", "4c", 0, 0.4478, 0.25], ["Bi", "4c", 0, 0.749, 0.25]], "relaxed_in": "r²SCAN+rVV10", "before_relaxation": {"source": "a calculated one from the Alexandria database", "space_group": "Cmcm", "cell": {"a": 4.709, "b": 17.712, "c": 4.525}, "sites": [["La", "4c", 0, 0.102, 0.25], ["Sn", "4c", 0, 0.4453, 0.25], ["Bi", "4c", 0, 0.749, 0.25]]}}, "values": {"formation_energy_eV_per_atom": -0.865, "energy_above_hull_meV_per_atom": 5, "cohesive_energy_eV_per_atom": 4.28, "band_gap_eV": 0.0, "states_at_fermi_level_per_eV_per_atom": 0.34, "unenhanced_sommerfeld_coefficient_mJ_per_K2_per_mol_of_atoms": 0.8, "density_g_per_cm3": 8.31, "volume_Å3_per_atom": 31.07, "magnetic_order": "none", "formation_energy_with_spin_orbit_eV_per_atom": -0.867, "band_gap_with_spin_orbit_eV": 0.0, "states_at_fermi_level_with_spin_orbit_per_eV_per_atom": 0.35, "dimensions_of_bonding": 3, "is_polar": false, "nearest_neighbours_Å": {"Sn–Sn": 2.92, "Bi–Bi": 3.22, "La–Sn": 3.36}, "neighbours": {"La": "6 Sn (4 at 3.36 and 2 at 3.64 Å) and 4 Bi (2 at 3.46 and 2 at 3.49 Å)", "Sn": "2 Sn at 2.92 Å (100° apart) and 6 La (4 at 3.36 and 2 at 3.64 Å)", "Bi": "4 Bi at 3.22 Å and 4 La (2 at 3.46 and 2 at 3.49 Å)"}, "lowest_mixture_of_other_formulas": [{"formula": "LaBi", "space_group": "Fm-3m", "share_of_atoms": 0.667, "formation_energy_eV_per_atom": -1.305, "structure_is_from": "the Materials Project"}, {"formula": "Sn", "share_of_atoms": 0.333}], "energy_above_that_mixture_meV_per_atom": 5}, "notes_on_the_results": {"notes": ["The relaxed crystal is itself among the listed phases, one from Alexandria.", "No lower state came from starting with parallel spins."]}, "run_times": {"relaxation_and_ground_state": ["The learned potential PET-MAD, first guess at the structure, which DFT may not use (6 atoms): 12 s on 4 vCPUs (AMD EPYC).", "r²SCAN+rVV10 single point, 5 runs (6 atoms): from 5 s (160 k-points, light settings) to 21 s (160 k-points, spin-polarised, light settings) on 4 vCPUs, summing to 59 s.", "r²SCAN+rVV10 relaxation, 2 runs (6 atoms): 15 s (224 k-points, 5 steps) and 60 s (448 k-points, 6 steps) on 4 vCPUs (Intel Xeon).", "r²SCAN+rVV10 single point with band energies (6 atoms, 280 k-points, bands at 220 k-points): 6 s on 16 vCPUs (AMD EPYC).", "r²SCAN+rVV10 single point with density of states (6 atoms, 100 k-points, 800-point k-mesh for the density of states): 9 s on 4 vCPUs (AMD EPYC 9R45).", "r²SCAN+rVV10+SOC single point with density of states (6 atoms, 100 k-points, 800-point k-mesh for the density of states): 38 s on 4 vCPUs (Intel Xeon 6975P-C).", "Together these used 14 vCPU-minutes."]}}